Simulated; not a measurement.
{"formula": "Sc3ZrC2Sb2", "space_group": "P3m1", "property": "Mössbauer parameters", "of": {"nucleus": "121Sb"}, "method": {"name": "r²SCAN", "program": "dft", "known_error": "In our tests its isomer shifts missed 16 measured ones by 0.5 mm/s on average, and its quadrupole couplings missed 83 measured ones of various elements, three of them Sb's, by 10% in the median."}, "notes": ["The parameters are for atoms at rest. Velocities are for the γ ray of 37.13 keV. The coupling is eQVzz, for the ground level's tabulated quadrupole moment Q of −543 mb (Stone, IAEA, INDC(NDS)-0833, 2021). A site's number counts its element's sites in the structure's order.", "The isomer shift is against InSb, from the density at the nucleus by a straight line that is fitted to the measured shifts of 16 sites. In our tests that line put InSb itself at +0.47 mm/s, and not at zero. How well it ranks similar crystals hasn't been tested.", "Spin–orbit coupling is left out, which can move the gradients at and beside Sb. In our tests it moved some heavy elements' by next to nothing, and Bi's in Bi₂Se₃ by over half."], "values": {"sites": {"Sb1": {"isomer_shift_mm_per_s": -0.26, "quadrupole_coupling_mm_per_s": 13.19, "Vzz_1e21_V_per_m2": -30.1, "asymmetry": 0, "Vzz_axis": "along c"}, "Sb2": {"isomer_shift_mm_per_s": -0.56, "quadrupole_coupling_mm_per_s": 14.83, "Vzz_1e21_V_per_m2": -33.8, "asymmetry": 0, "Vzz_axis": "along c"}}, "mean_isomer_shift_mm_per_s": -0.41}, "structure": {"cell": {"a": 3.429, "c": 14.136}, "sites": [["Sc", "1a", 0, 0, 0], ["Sc", "1a", 0, 0, 0.3303], ["Sc", "1b", "1/3", "2/3", 0.4988], ["Zr", "1b", "1/3", "2/3", 0.8273], ["C", "1c", "2/3", "1/3", 0.4152], ["C", "1c", "2/3", "1/3", 0.9126], ["Sb", "1a", 0, 0, 0.6653], ["Sb", "1b", "1/3", "2/3", 0.1643]], "relaxed_in": "r²SCAN", "starting_structure": "a calculated one from the Open Quantum Materials Database"}, "ground_state": {"method": "r²SCAN", "program": "dft", "energy_above_hull_meV_per_atom": 96, "magnetic_order": "none"}, "notes_on_the_results": {"notes": ["By Löwdin's projections, Sb1's valence shell holds 1.65 s and 3.64 p electrons, of which the p orbital along the axis of Vzz holds 1.41 electrons, and the two across it 1.11 each on average; Sb2's valence shell holds 1.68 s and 3.69 p electrons, of which the p orbital along the axis of Vzz holds 1.46 electrons, and the two across it 1.11 each on average. These counts move charge from anions to cations, so they compare only between sites with like neighbours, and to about 0.03 electron. In our tests such counts followed large changes of a gradient, but not always those of about 10%. In a few test crystals an s electron was worth about −19 mm/s of shift, and a p electron +1."]}, "run_times": {"this_property": ["r²SCAN single point with electric field gradients, 2 runs (8 atoms): 8 s (1,805 k-points) and 22 s (3,042 k-points) on 16 vCPUs (AMD EPYC).", "r²SCAN single point (8 atoms, 784 k-points): 33 s on 4 vCPUs (AMD EPYC).", "Together these used 10 vCPU-minutes."]}}